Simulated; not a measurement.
{"series": "P atoms through openings in monolayer 1H-WS₂", "what_changes": "the opening", "about": "These values are gathered from the members' own records, and the series may have further members that aren't given here. A pair of members is compared in the methods that have both. The methods disagree on it if two put it in opposite orders, each by more than any stated margin, and it's otherwise too close to tell if one is within that margin. Signs are counted likewise. A percentage is null where the mean size is within the margin. Agreement between methods doesn't show that they're right.", "quantities": [{"quantity": "the barrier for one neutral atom to pass through, from where it lands on the upper face (0 where it falls into the opening; a low one can hide a deep trap, as it leaves out the energy to get away), in eV", "methods_and_checks": ["Plane-wave PAW DFT in VASP 6.6.1, on a neutral, free-standing sheet. r²SCAN+rVV10 (in TaS₂ and NbS₂, rev-vdW-DF2) relaxed the minima and paths, which the learned potential PET-MAD-S 1.6 proposed, and the other functionals are single points at its structures. Energies are static, with no zero-point terms. This kind missed its only measured barrier: r²SCAN+rVV10 gives 4.2 eV for H through flat graphene, four times the 1.0 eV that one lab infers for it (Sun et al., arXiv:1912.09220), perhaps of another process. H's binding to graphene is within 3% of a value inferred from its lifetime on graphite, and Si's bond in graphene's vacancy within 4% of its imaged length. Six of seven observed sites or moments are right. The exception is H on h-BN, which is seen on B in a thin film, and here rests unbonded. Nothing is checked for the chalcogenides, or for a barrier at a defect. The search can miss a lower path or minimum. Two random cases that were searched again, harder and from another seed, gave the same within 1 meV, which is too few to say how often. The cell's size is still untested for atoms. The other functionals are at the main one's lattice constant, so part of their spread is strain. In graphene and h-BN, RPBE gains about 0.8 eV for each Å by which the sheet's bonds lengthen in all, which can be most of a low barrier, and rev-vdW-DF2 a third of that. "], "members": [{"member": "no defect", "note": "In r²SCAN+rVV10 the top lies 3.4 eV over the free atom, so a landed atom leaves the sheet more easily than it passes, unless leaving has as high a barrier, which wasn't calculated.", "r²SCAN+rVV10": 3.97, "HSE06+D3(BJ)": 3.43, "rev-vdW-DF2": 3.82, "RPBE+D3(0)": 4.14}, {"member": "one S vacancy in the upper face", "note": "There is no barrier to give, as no path gave a reliable top. The roughly relaxed images of a path with no reliable top rise to about 5.6 eV over the upper landing, in r²SCAN+rVV10 on the quicker settings, though they may have skipped a higher point, or lie over a lower way."}, {"member": "two S vacancies, one in each face and as close as they can be", "note": "In r²SCAN+rVV10 the top lies 2.0 eV under the free atom, so the barrier and any rate are only those of moving between two bound sites, and not of getting free. In r²SCAN+rVV10 the opening holds the atom 3.8 eV more tightly than the perfect sheet's face does, so getting away costs more than passing.", "r²SCAN+rVV10": 2.42, "HSE06+D3(BJ)": 2.36, "rev-vdW-DF2": 2.49, "RPBE+D3(0)": 2.48}], "agreement": {"margin": 0.1, "all methods": {"on_each_member's_sign": {"agree": 2, "disagree": 0}, "on_each_pair's_order": {"agree": 1, "disagree": 0}}, "HSE06+D3(BJ) against r²SCAN+rVV10": {"on_each_member's_sign": {"agree": 2, "disagree": 0}, "on_each_pair's_order": {"agree": 1, "disagree": 0}, "mean_difference": -0.3, "mean_absolute_difference_as_percent_of_the_mean_size": 9.4, "mean_absolute_difference_in_changes_between_members_as_percent_of_their_mean_size": 31.0}, "rev-vdW-DF2 against r²SCAN+rVV10": {"on_each_member's_sign": {"agree": 2, "disagree": 0}, "on_each_pair's_order": {"agree": 1, "disagree": 0}, "mean_difference": -0.04, "mean_absolute_difference_as_percent_of_the_mean_size": 3.4, "mean_absolute_difference_in_changes_between_members_as_percent_of_their_mean_size": 14.2}, "RPBE+D3(0) against r²SCAN+rVV10": {"on_each_member's_sign": {"agree": 2, "disagree": 0}, "on_each_pair's_order": {"agree": 1, "disagree": 0}, "mean_difference": 0.115, "mean_absolute_difference_as_percent_of_the_mean_size": 3.6, "mean_absolute_difference_in_changes_between_members_as_percent_of_their_mean_size": 7.1}}}, {"quantity": "the atom's binding energy in the deepest minimum that was found at the opening with the sheet's atoms in their places, from the free atom (positive where it binds), in eV", "methods_and_checks": ["Plane-wave PAW DFT in VASP 6.6.1, on a neutral, free-standing sheet. r²SCAN+rVV10 (in TaS₂ and NbS₂, rev-vdW-DF2) relaxed the minima and paths, which the learned potential PET-MAD-S 1.6 proposed, and the other functionals are single points at its structures. Energies are static, with no zero-point terms. This kind missed its only measured barrier: r²SCAN+rVV10 gives 4.2 eV for H through flat graphene, four times the 1.0 eV that one lab infers for it (Sun et al., arXiv:1912.09220), perhaps of another process. H's binding to graphene is within 3% of a value inferred from its lifetime on graphite, and Si's bond in graphene's vacancy within 4% of its imaged length. Six of seven observed sites or moments are right. The exception is H on h-BN, which is seen on B in a thin film, and here rests unbonded. Nothing is checked for the chalcogenides, or for a barrier at a defect. The search can miss a lower path or minimum. Two random cases that were searched again, harder and from another seed, gave the same within 1 meV, which is too few to say how often. The cell's size is still untested for atoms. The other functionals are at the main one's lattice constant, so part of their spread is strain. In graphene and h-BN, RPBE gains about 0.8 eV for each Å by which the sheet's bonds lengthen in all, which can be most of a low barrier, and rev-vdW-DF2 a third of that. "], "members": [{"member": "no defect", "note": "In r²SCAN+rVV10 a minimum with an atom of the sheet out of its place lies 1.44 eV deeper.", "r²SCAN+rVV10": 0.58, "HSE06+D3(BJ)": 0.68, "rev-vdW-DF2": 0.75, "RPBE+D3(0)": 0.71}, {"member": "one S vacancy in the upper face", "r²SCAN+rVV10": 4.52, "HSE06+D3(BJ)": 5.01, "rev-vdW-DF2": 4.61, "RPBE+D3(0)": 4.33}, {"member": "two S vacancies, one in each face and as close as they can be", "r²SCAN+rVV10": 4.42, "HSE06+D3(BJ)": 5.0, "rev-vdW-DF2": 4.45, "RPBE+D3(0)": 4.2}], "agreement": {"margin": 0.1, "all methods": {"on_each_member's_sign": {"agree": 3, "disagree": 0}, "on_each_pair's_order": {"agree": 2, "disagree": 0, "too_close_to_tell": 1}}, "HSE06+D3(BJ) against r²SCAN+rVV10": {"on_each_member's_sign": {"agree": 3, "disagree": 0}, "on_each_pair's_order": {"agree": 2, "disagree": 0, "too_close_to_tell": 1}, "mean_difference": 0.39, "mean_absolute_difference_as_percent_of_the_mean_size": 12.3, "mean_absolute_difference_in_changes_between_members_as_percent_of_their_mean_size": 12.2}, "rev-vdW-DF2 against r²SCAN+rVV10": {"on_each_member's_sign": {"agree": 3, "disagree": 0}, "on_each_pair's_order": {"agree": 2, "disagree": 0, "too_close_to_tell": 1}, "mean_difference": 0.0967, "mean_absolute_difference_as_percent_of_the_mean_size": 3.0, "mean_absolute_difference_in_changes_between_members_as_percent_of_their_mean_size": 3.6}, "RPBE+D3(0) against r²SCAN+rVV10": {"on_each_member's_sign": {"agree": 3, "disagree": 0}, "on_each_pair's_order": {"agree": 2, "disagree": 0, "too_close_to_tell": 1}, "mean_difference": -0.0933, "mean_absolute_difference_as_percent_of_the_mean_size": 5.7, "mean_absolute_difference_in_changes_between_members_as_percent_of_their_mean_size": 8.9}}}]}